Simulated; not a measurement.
{"formula": "CaCu2Au10", "space_group": "Fmmm", "property": "relaxed structure and formation energy", "method": {"name": "r²SCAN", "program": "dft", "known_error": "On alloys and other crystals with few anions or none in our tests, it missed measured formation enthalpies by 0.05 eV per atom and volumes by 1.5% on average. Its competing phases and elements may have used any of our builds. Put on one zero, their energies agreed within 0.13 meV per atom in nine of ten, but about one magnetic run in fifty ended in another state."}, "notes": ["A learned potential took the relaxation's first steps, and DFT finished it. No distortion of lower symmetry was looked for, except any that an order of spins or orbitals brings, so the crystal may be unstable against one.", "The values with spin–orbit coupling rest on a further run, with no atom moved. All the others leave it out.", "The hull is built from a list of measured and predicted phases of these elements, in the same method. Most of those were relaxed by a learned potential and then loosely by DFT, which in a few left the potential's cell as it was.", "In our tests the cohesive energies of 22 transition metals missed by 0.4 eV per atom on average, and a compound carries its elements' errors in proportion.", "The states at the Fermi level are averaged over about 0.1 eV.", "A label such as Au1 counts that element's sites, in the structure's order.", "The formation energy is relative to fcc Ca, fcc Cu and fcc Au.", "Our list of phases has no other structure of this formula, so none was compared."], "values": {"formation_energy_eV_per_atom": -0.213, "energy_above_hull_meV_per_atom": 17, "cohesive_energy_eV_per_atom": 3.61, "band_gap_eV": 0.0, "states_at_fermi_level_per_eV_per_atom": 0.27, "unenhanced_sommerfeld_coefficient_mJ_per_K2_per_mol_of_atoms": 0.64, "density_g_per_cm3": 15.17, "volume_Å3_per_atom": 17.99, "magnetic_order": "none", "formation_energy_with_spin_orbit_eV_per_atom": -0.215, "band_gap_with_spin_orbit_eV": 0.0, "states_at_fermi_level_with_spin_orbit_per_eV_per_atom": 0.28, "dimensions_of_bonding": 3, "is_polar": false, "nearest_neighbours_Å": {"Cu–Au": 2.63, "Au–Au": 2.7, "Ca–Au": 3.17}, "neighbours": {"Ca": "16 Au (4 at 3.17, 8 at 3.36 and 4 at 3.62 Å) and 4 Cu at 3.49 Å", "Cu": "8 Au (4 at 2.63 and 4 at 2.72 Å), 2 Cu at 2.70 Å and 2 Ca at 3.49 Å [icosahedron]", "Au1": "10 Au (2 at 2.70, 4 at 2.79 and 4 at 2.91 Å) and 2 Ca at 3.62 Å [icosahedron]", "Au2": "2 Cu at 2.63 Å, 8 Au at 2.77 to 3.27 Å and 2 Ca at 3.36 Å [distorted icosahedron]", "Au3": "2 Cu at 2.72 Å, 9 Au at 2.83 to 3.27 Å and 1 Ca at 3.17 Å"}, "lowest_mixture_of_other_formulas": [{"formula": "CaAu6", "space_group": "C2/c", "share_of_atoms": 0.538, "formation_energy_eV_per_atom": -0.388, "structure_is_from": "OQMD"}, {"formula": "CuAu2", "space_group": "I4/mmm", "share_of_atoms": 0.462, "formation_energy_eV_per_atom": -0.046, "structure_is_from": "Alexandria"}], "energy_above_that_mixture_meV_per_atom": 17}, "structure": {"cell": {"a": 5.399, "b": 12.892, "c": 13.441}, "sites": [["Ca", "4a", 0, 0, 0], ["Cu", "8e", 0.25, 0.25, 0], ["Au", "8d", 0.25, 0, 0.25], ["Au", "16m", 0, 0.1114, 0.397], ["Au", "16m", 0, 0.1782, 0.1621]], "relaxed_in": "r²SCAN", "before_relaxation": {"source": "a calculated one from the Alexandria database", "space_group": "Fmmm", "cell": {"a": 5.394, "b": 13.201, "c": 13.628}, "sites": [["Ca", "4a", 0, 0, 0], ["Cu", "8e", 0.25, 0.25, 0], ["Au", "8d", 0.25, 0, 0.25], ["Au", "16m", 0, 0.1111, 0.397], ["Au", "16m", 0, 0.1795, 0.1633]]}}, "notes_on_the_results": {"notes": ["No lower state came from starting with parallel spins."]}, "run_times": {"relaxation_and_ground_state": ["The learned potential PET-MAD, first guess at the structure, which DFT may not use (13 atoms): 11 s on 4 vCPUs (Intel Xeon).", "r²SCAN single point, 4 runs (13 atoms): from 12 s (45 k-points, spin-polarised) to 57 s (160 k-points, spin-polarised, light settings) on 4 vCPUs (Intel Xeon), summing to 2.4 min.", "r²SCAN single point (13 atoms, 384 k-points): 12 s on 16 vCPUs (AMD EPYC).", "r²SCAN relaxation (13 atoms, 160 k-points, 6 steps): 13 s on 16 vCPUs (AMD EPYC).", "r²SCAN single point with band energies (13 atoms, 180 k-points, bands at 160 k-points): 14 s on 16 vCPUs (AMD EPYC).", "r²SCAN single point with density of states (13 atoms, 162 k-points, 1,296-point k-mesh for the density of states): 24 s on 16 vCPUs (Intel Xeon).", "r²SCAN+SOC single point with density of states (13 atoms, 162 k-points, 1,296-point k-mesh for the density of states): 68 s on 16 vCPUs (AMD EPYC).", "Together these used 45 vCPU-minutes."]}}